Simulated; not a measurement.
{"formula": "LiCuP2O6", "space_group": "C2/c", "property": "relaxed structure and formation energy", "method": {"name": "r²SCAN", "program": "dft", "known_error": "On oxides and halides in our tests, it missed measured formation enthalpies by 0.07 eV per atom and volumes by 1% on average. Its competing phases and elements may have used any of our builds. Put on one zero, their energies agreed within 0.13 meV per atom in nine of ten, but about one magnetic run in fifty ended in another state."}, "notes": ["A learned potential took the relaxation's first steps, and DFT finished it. No distortion of lower symmetry was looked for, except any that an order of spins or orbitals brings, so the crystal may be unstable against one.", "The hull is built from a list of measured and predicted phases of these elements, in the same method. Most of those were relaxed by a learned potential and then loosely by DFT, which in a few left the potential's cell as it was.", "In our tests the cohesive energies of 22 transition metals missed by 0.4 eV per atom on average, and a compound carries its elements' errors in proportion.", "A label such as O1 counts that element's sites, in the structure's order.", "The formation energy is relative to bcc Li, fcc Cu, black P (measured enthalpies usually start from red P or else from white P, which lies higher) and O₂ molecules.", "r²SCAN binds monovalent Cu in oxides too weakly against divalent Cu and the metal, by about 0.1 eV for each Cu atom in our test against measurement. So it makes Cu₂O unstable against CuO and Cu, though the real one is stable.", "r²SCAN puts Cu's and Ag's filled d levels too high, so such a compound's gap is typically 0.8 to 1.5 eV too narrow, and can close."], "caution": "Some of these results are doubtful; see the notes after them.", "structure": {"cell": {"a": 10.274, "b": 10.638, "c": 4.702, "beta": 111.28}, "sites": [["Li", "4e", 0, 0.2301, 0.25], ["Cu", "4e", 0, 0.9023, 0.25], ["P", "8f", 0.2134, 0.4143, 0.7431], ["O", "8f", 0.1213, 0.3081, 0.6009], ["O", "8f", 0.1304, 0.1061, 0.1516], ["O", "8f", 0.1748, 0.4646, 0.0228]], "relaxed_in": "r²SCAN", "before_relaxation": {"source": "a calculated one from the Materials Project", "space_group": "C2/c", "cell": {"a": 10.552, "b": 10.882, "c": 4.785, "beta": 112.57}, "sites": [["Li", "4e", 0, 0.2283, 0.25], ["Cu", "4e", 0, 0.9011, 0.25], ["P", "8f", 0.2143, 0.4151, 0.737], ["O", "8f", 0.1229, 0.3098, 0.5989], ["O", "8f", 0.1308, 0.1059, 0.1502], ["O", "8f", 0.176, 0.4681, 0.0087]]}}, "values": {"formation_energy_eV_per_atom": -2.055, "energy_above_hull_meV_per_atom": 69, "cohesive_energy_eV_per_atom": 4.98, "band_gap_eV": 2.55, "gap_is_direct": false, "least_direct_gap_eV": 2.72, "density_g_per_cm3": 3.17, "volume_Å3_per_atom": 11.97, "magnetic_order": "none", "dimensions_of_bonding": 3, "is_polar": false, "nearest_neighbours_Å": {"P–O": 1.47, "Li–O": 1.86, "Cu–O": 1.88}, "neighbours": {"Li": "4 O (2 at 1.86 and 2 at 2.05 Å) [LiO₄ tetrahedron, angles 100 to 127°]", "Cu": "4 O (2 at 1.88 and 2 at 2.68 Å, the nearest two 175° apart) [CuO₄, with angles of 72, 90, 95 and 175°; 2 more O at 2.77 Å]", "P": "4 O at 1.47 to 1.61 Å", "O1": "1 P at 1.47 Å and 1 Li at 1.86 Å", "O2": "1 P at 1.51 Å, 2 Cu at 1.88 and 2.68 Å and 1 Li at 2.05 Å", "O3": "2 P at 1.60 and 1.61 Å (136° apart)"}, "shortest_distances_of_other_pairs_Å": {"Li–Cu": 2.74, "Cu–Cu": 3.14}, "lowest_mixture_of_other_formulas": [{"formula": "LiCuP3O9", "space_group": "P2_12_12_1", "share_of_atoms": 0.7, "formation_energy_eV_per_atom": -2.157, "structure_is_from": "the Materials Project"}, {"formula": "LiPO3", "space_group": "P2/c", "share_of_atoms": 0.25, "formation_energy_eV_per_atom": -2.458}, {"formula": "Cu", "share_of_atoms": 0.05}], "energy_above_that_mixture_meV_per_atom": 69}, "notes_on_the_results": {"notes": ["Through its 4 O, Li shares an edge with 1 Cu, and corners with 2 Cu and 4 P. Through its 4 O, Cu shares edges with 1 Li and 2 Cu, and corners with 2 Li and 4 P. Through its 4 O, P shares corners with 2 Li, 2 Cu and 2 P (P–O–P 136°).", "Learned potentials relaxed some other structures of this formula and put them higher, and DFT didn't calculate them, so one may still be lower.", "No moments survive from a start with parallel spins.", "The band gap is indirect, from the zone-boundary point k = (0, 1, 0) to Γ. The least direct gap lies at Γ. Here k is in the reciprocal axes of the conventional cell."]}, "run_times": {"relaxation_and_ground_state": ["The learned potential PET-MAD, first guess at the structure, which DFT may not use (20 atoms): 12 s on 4 vCPUs (AMD EPYC).", "r²SCAN single point (20 atoms, 36 k-points, spin-polarised): 16 s on 4 vCPUs (Intel Xeon).", "r²SCAN single point (20 atoms, 168 k-points): 8 s on 16 vCPUs (Intel Xeon).", "r²SCAN relaxation (20 atoms, 36 k-points, 9 steps): 14 s on 16 vCPUs (Intel Xeon).", "r²SCAN single point with band energies (20 atoms, 36 k-points, bands at 94 k-points): 11 s on 16 vCPUs (Intel Xeon).", "r²SCAN single point with band energies (20 atoms, 36 k-points, bands at 10 k-points): 15 s on 4 vCPUs (Intel Xeon).", "Together these used 12 vCPU-minutes."]}}